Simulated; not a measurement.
{"formula": "Sr4Pd2Bi5", "space_group": "P2/m", "property": "orbital make-up of the electronic states", "method": {"name": "r²SCAN+rVV10, with Löwdin's projections of the states", "program": "our DFT code", "known_error": "In our tests on 61 crystals, our DFT code and VASP agreed within 0.05 eV on a centre and 1 point on a share nine times in ten, but another choice of orbitals often changes a share by 10 to 60% of itself, and typically moves a centre by 0.1 eV, or by 0.3 for an early metal's d and 0.7 for a metal's p."}, "notes": ["Our DFT code projects the states on free atoms' orbitals, made orthogonal by Löwdin's method, and our own script averages over energy, so counts and shares are approximate.", "A shell's centre is the mean energy of the middle 80% of its filled states, over all its element's atoms, and its marks are the means around their 10% and 90% points. Its count includes its share of the bonds, so a formally empty shell has one too.", "Energies are from the Fermi level, and states are counted down to −12 eV, or −17 for Bi 6s and Bi 6p. A shell may have gaps between its marks, so its centre is a mean and needn't be a level. Weight in a distant band can pull a mark far out, and the centre too.", "Densities of states are of both spins, and are converged to about 5%, except beside narrow peaks and in dips. Those at the Fermi level are averaged over about 0.1 eV, so beside a steep edge they take in its tail.", "The rest of the states lies in shells that aren't named, such as most elements' outer s, or in no orbital, as between the atoms. Most metals' empty p shells aren't projected on, so their neighbours' counts and shares take in part of that weight.", "The empty d shell of Sr is projected on for the shares, and not for the counts.", "The d shell of Sr is wide enough to take in part of the neighbours' states, so its weight at the Fermi level can be too high.", "These states are calculated without spin–orbit coupling, which would split Bi 6p."], "structure": {"cell": {"a": 7.839, "b": 4.672, "c": 9.407, "beta": 91.42}, "sites": [["Sr", "2m", 0.2597, 0, 0.5949], ["Sr", "2m", 0.2817, 0, 0.1349], ["Pd", "2n", 0.4221, 0.5, 0.3696], ["Bi", "1b", 0, 0.5, 0], ["Bi", "2n", 0.0767, 0.5, 0.3438], ["Bi", "2n", 0.3788, 0.5, 0.8641]], "relaxed_in": "r²SCAN+rVV10", "starting_structure": "a calculated one from the Alexandria database"}, "values": {"filled_shells": {"Pd 4d": {"electrons_per_atom": 9.6, "centre_eV": -2.69, "lower_mark_eV": -3.6, "upper_mark_eV": -1.4}, "Bi 6s": {"electrons_per_atom": 1.8, "centre_eV": -10.81, "lower_mark_eV": -12.0, "upper_mark_eV": -7.1}, "Bi 6p": {"electrons_per_atom": 3.9, "centre_eV": -2.33, "lower_mark_eV": -4.4, "upper_mark_eV": -0.6}}, "states_at_the_fermi_level_per_eV_per_atom": 0.39, "mean_states_per_eV_per_atom_in_ranges_from_the_fermi_level": {"−1.5 to 0 eV": 0.59, "−0.3 to 0 eV": 0.43, "0 to 0.3 eV": 0.3, "0 to 1.5 eV": 0.42}, "shares_at_the_fermi_level_percent": {"Bi 6p": 54, "Sr 4d": 23, "Pd 4d": 9, "Bi 6s": 3, "the rest": 11}, "states_at_the_fermi_level_per_eV_per_atom_of_its_element": {"Sr 4d": 0.25, "Pd 4d": 0.19, "Bi 6s": 0.025, "Bi 6p": 0.45}}, "ground_state": {"method": "r²SCAN+rVV10", "program": "our DFT code", "energy_above_hull_meV_per_atom": 82, "magnetic_order": "none"}, "notes_on_the_results": {"notes": ["Within 1.5 eV of the Fermi level the density of states, per eV and atom and averaged over about 0.1 eV, is highest (0.99) at the lower end of that range. Within 1.5 eV of the Fermi level it is lowest (0.28) at +0.85 eV."]}, "run_times": {"this_property": ["Our DFT code, r²SCAN+rVV10 single point with density of states, 2 runs (11 atoms, 160 k-points, 882-point k-mesh for the density of states): 53 to 63 s each on 16 vCPUs (AMD EPYC).", "Of these, the runs added for the analysis of the shells (methods run: r²SCAN+rVV10) used 14 vCPU-minutes.", "Of these, the runs added for the analysis of the Fermi level (methods run: r²SCAN+rVV10) used 17 vCPU-minutes.", "A calculation may also rest on runs that weren't added for it."]}}